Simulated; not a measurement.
{"formula": "Al2O3", "crystal": "Al2O3", "space_group": "R-3c", "property": "how much a point defect lowers the lattice thermal conductivity", "of": {"defect": "Ta on Al's site", "site": "12c (0, 0, 0.1482)", "charge": 0, "unpaired_electrons": 2, "guest's_distance_from_that_site_in_r²SCAN_Å": 0.08, "masses_amu": {"Ta": 180.9, "Al": 27.0}, "1e20_per_cm3_as_percent_of_the_atoms": 0.085}, "series": ["Defects on Al's site in Al2O3, at a charge of 0, as scatterers of heat", "Ta on Al's site in Al2O3, at each charge, as a scatterer of heat", "Ta on Al's site in different crystals, at a charge of 0, as a scatterer of heat"], "method": {"programs": "VASP 6.6.1 for the forces, phono3py 4.13 for three-phonon scattering and the Boltzmann equation, FourPhonon 1.3 for four-phonon scattering, and our own scripts for the sum over the three lowest branches, isotope scattering (by Tamura's formula), relaxations, force constants and T-matrix", "steps": ["The defect's spin and starting structure were taken from a separate search of ours in VASP, among several structures. By that search's energies in r²SCAN, set against HSE06's band edges, this is its stable charge for Fermi levels from 5.6 to 6.85 eV above the valence-band top, in a gap of 8.11 eV.", "It was relaxed in r²SCAN in supercells of 80 and 160 sites, and from r²SCAN's structure in HSE06 and in PBEsol in 80, each at that method's own lattice constants, with its spin held. Its distances and stretching constants are given for the large supercell in r²SCAN, and for the small one in the other two. ", "In each of those, force constants were calculated for the guest and its first neighbours, and for any far-moved or spin-bearing atoms and their neighbours, by moves of ±0.02 Å, with symmetry used for equivalent atoms. In r²SCAN's small supercell that was done for the nearest 11 atoms, out to about the second neighbours, and every method takes the outer ones' part from there. HSE06 and PBEsol take the change from the small supercell to the large one from r²SCAN. Further out, to about 8 Å, the change in the force constants comes from the defect's strain and the pure crystal's third-order constants.", "Each phonon's rate of scattering is the T-matrix's, which holds to all orders for one defect in an endless crystal (after Mingo and others, 2010). It's averaged over the defect's orientations, multiplied by the concentration, and added to the phonon's other rates. A rate that is given for a frequency is a weighted mean over the phonons within about 12% of it, each scaled to it as the fourth power (or within about 20% and as the square, for the pure crystal's). So near a sharp resonance it can be far from the rate at that very frequency. Mass and bonds interfere, so their separate parts don't add up to the whole. A resonance here is a frequency at which one scattering channel's phase shift rises through an odd multiple of π/2, where that channel scatters as strongly as it can. It may be sharp or very broad, and is counted only if the shift goes on by at least 0.1π before it falls back. The shifts are found with the crystal's spectrum smoothed over about 0.2% of its highest frequency, so a resonance that needs a sharper feature of that spectrum, such as a flat band's edge, isn't counted. In 200 tests on coarser grids of frequencies and wavevectors, 96% gave the same result within 3%. In the others the lowest resonance moved by up to 60%, or was found on only one grid.", "The pure crystal was relaxed in each method, at 0 K and with no thermal expansion. HSE06's was relaxed in r²SCAN with the hybrid's change in the forces and stress added, as found in a supercell of 80 atoms.", "Its harmonic force constants come from moving each atom by ±0.02 Å, in r²SCAN in a supercell of 160 atoms. HSE06's and PBEsol's are those, plus the method's own difference from r²SCAN in 80 atoms. Each supercell has one k-point, away from Γ, and a cutoff of 420 eV. The dipoles' long-range part has VASP's Born charges in PBEsol, and the electronic permittivity in r²SCAN from our DFT code. It's multiplied by 1.01 in HSE06 and 0.92 in PBEsol, as fitted to their distant force constants.", "Its third- and fourth-order constants were fitted to the forces in small, randomly shaken supercells, in r²SCAN and in PBEsol. HSE06 has no fit of its own. It takes r²SCAN's, with the third order multiplied by 0.99, the ratio of the two methods' cubic forces in one shaken supercell.", "The conductivity is the lattice's alone, with three-phonon, four-phonon and natural isotope scattering, and is a mean over directions unless one is named. Relaxation times were summed over a mesh of 2,535 wavevectors, except in the three lowest branches, which our own script summed over 6,000 distinct ones that crowd towards Γ. There the three- and four-phonon rates are interpolated, with the three-phonon ones near Γ calculated on meshes two and four times as fine. For longer waves than were calculated, both are taken to fall as the square of the frequency. What the full solution of the Boltzmann equation adds to the relaxation times' result was taken from a mesh of 441 wavevectors, and the tunnelling between branches was added."], "known_error": "This method missed our pass mark against measurements at 300 K. For 11 impurities that give few free carriers, r²SCAN's added thermal resistivity is typically off by a factor of 1.6, either way, where the mark was 1.5. The worst three are off by 2.5 to 3, and the conductivity itself typically by 22%. Of 21 pairs of their samples that differ clearly, 15 are in the right order. A twelfth impurity gave no result. No oxide is in that check. The change in the force constants is cut off beyond the nearest atoms, in every method alike. Against r²SCAN's own forces for a frozen sound wave, on ten dopants, that put the bonds' part of the scattering off by about 10% in the middle of the acoustic band, and by a typical factor of 1.5 (2.7 at worst) at the lowest frequencies tested, either way. Against published calculations of 12 defects, r²SCAN's added resistivity is within 40% for nine. For three shallow dopants it's about two to four times smaller than theirs, which we haven't explained."}, "results": {"r²SCAN": {"mean_conductivity_at_300_K_W_per_m_K": {"pure": 38.8, "1e17 per cm³": 38.8, "1e18 per cm³": 38.3, "1e19 per cm³": 35.1, "1e20 per cm³": 24.1, "1e21 per cm³": 10.1}, "defects_per_cm3_that_lower_it_by": {"a tenth": 1.1e+19, "half": 2e+20}, "with_1e20_defects_per_cm3": {"fall_at_300_K_percent": 38, "added_thermal_resistivity_at_300_K_m_K_per_kW": 16, "conductivity_at_300_K_with_part_of_the_scattering_W_per_m_K": {"the change of mass alone": 27.8, "the change of the bonds alone": 29.2}, "other_conductivities_W_per_m_K": {"across c, at 300 K": {"pure": 38.9, "with_defects": 24.4}, "along c, at 300 K": {"pure": 38.7, "with_defects": 23.3}, "at 200 K": {"pure": 76.0, "with_defects": 35.5}, "at 400 K": {"pure": 26.5, "with_defects": 18.7}, "at 600 K": {"pure": 16.7, "with_defects": 13.3}, "with boundaries that limit free paths to 20 nm, at 300 K": {"pure": 13.3, "with_defects": 10.4}, "with boundaries that limit free paths to 100 nm, at 300 K": {"pure": 22.5, "with_defects": 14.8}, "with boundaries that limit free paths to 1000 nm, at 300 K": {"pure": 32.2, "with_defects": 19.2}}, "below_which_half_of_the_heat_is_carried_by_relaxation_times_at_300_K": {"frequency_THz": {"pure": 5.1}, "free_path_nm": {"pure": 53}}, "mean_scattering_rates_of_phonons_at_300_K_per_ns": {"2 THz": {"by_the_defects": 8.2, "by_their_mass_alone": 4.0, "by_their_bonds_alone": 2.9, "in_the_pure_crystal": 33}, "3 THz": {"by_the_defects": 160, "by_their_mass_alone": 61, "by_their_bonds_alone": 19, "in_the_pure_crystal": 75}, "4 THz": {"by_the_defects": 540, "by_their_mass_alone": 560, "by_their_bonds_alone": 74, "in_the_pure_crystal": 130}, "6 THz": {"by_the_defects": 190, "by_their_mass_alone": 88, "by_their_bonds_alone": 180, "in_the_pure_crystal": 260}, "8 THz": {"by_the_defects": 140, "by_their_mass_alone": 70, "by_their_bonds_alone": 120, "in_the_pure_crystal": 360}, "12 THz": {"by_the_defects": 160, "by_their_mass_alone": 43, "by_their_bonds_alone": 140, "in_the_pure_crystal": 350}}}, "lowest_resonance": {"frequency_THz": 3.6}, "the_guest's_neighbours": [{"to": "3 O", "distance_Å": 2.04, "stretching_constant_eV_per_Å2": 11.2}, {"to": "3 O", "distance_Å": 2.13, "stretching_constant_eV_per_Å2": 9.4}], "Al's_neighbours_in_the_pure_crystal": [{"to": "3 O", "distance_Å": 1.85, "stretching_constant_eV_per_Å2": 6.7}, {"to": "3 O", "distance_Å": 1.97, "stretching_constant_eV_per_Å2": 1.5}], "principal_stiffnesses_against_moving_that_atom_alone_eV_per_Å2": {"Ta": [28.5, 30.8, 30.8], "Al in the pure crystal": [20.3, 23.0, 23.0]}}, "HSE06": {"mean_conductivity_at_300_K_W_per_m_K": {"pure": 36.7, "1e17 per cm³": 36.6, "1e18 per cm³": 36.3, "1e19 per cm³": 33.6, "1e20 per cm³": 23.8, "1e21 per cm³": 10.5}, "defects_per_cm3_that_lower_it_by": {"a tenth": 1.3e+19, "half": 2.4e+20}, "with_1e20_defects_per_cm3": {"fall_at_300_K_percent": 35, "added_thermal_resistivity_at_300_K_m_K_per_kW": 15, "conductivity_at_300_K_with_part_of_the_scattering_W_per_m_K": {"the change of mass alone": 26.5, "the change of the bonds alone": 30.0}, "other_conductivities_W_per_m_K": {"across c, at 300 K": {"pure": 36.7, "with_defects": 24.1}, "along c, at 300 K": {"pure": 36.6, "with_defects": 23.1}, "at 200 K": {"pure": 71.3, "with_defects": 35.7}, "at 400 K": {"pure": 25.2, "with_defects": 18.3}, "at 600 K": {"pure": 15.9, "with_defects": 12.9}, "with boundaries that limit free paths to 20 nm, at 300 K": {"pure": 12.9, "with_defects": 10.2}, "with boundaries that limit free paths to 100 nm, at 300 K": {"pure": 21.5, "with_defects": 14.6}, "with boundaries that limit free paths to 1000 nm, at 300 K": {"pure": 30.5, "with_defects": 19.0}}, "below_which_half_of_the_heat_is_carried_by_relaxation_times_at_300_K": {"frequency_THz": {"pure": 5.1}, "free_path_nm": {"pure": 51}}, "mean_scattering_rates_of_phonons_at_300_K_per_ns": {"2 THz": {"by_the_defects": 5.5, "by_their_mass_alone": 4.2, "by_their_bonds_alone": 1.2, "in_the_pure_crystal": 35}, "3 THz": {"by_the_defects": 84, "by_their_mass_alone": 67, "by_their_bonds_alone": 6.9, "in_the_pure_crystal": 80}, "4 THz": {"by_the_defects": 520, "by_their_mass_alone": 550, "by_their_bonds_alone": 25, "in_the_pure_crystal": 140}, "6 THz": {"by_the_defects": 160, "by_their_mass_alone": 84, "by_their_bonds_alone": 100, "in_the_pure_crystal": 280}, "8 THz": {"by_the_defects": 140, "by_their_mass_alone": 69, "by_their_bonds_alone": 120, "in_the_pure_crystal": 380}, "12 THz": {"by_the_defects": 150, "by_their_mass_alone": 42, "by_their_bonds_alone": 140, "in_the_pure_crystal": 380}}}, "lowest_resonance": {"frequency_THz": 3.7}, "the_guest's_neighbours": [{"to": "2 O", "distance_Å": 2.01}, {"to": "1 O", "distance_Å": 2.07}, {"to": "1 O", "distance_Å": 2.09}, {"to": "2 O", "distance_Å": 2.12}], "Al's_neighbours_in_the_pure_crystal": [{"to": "3 O", "distance_Å": 1.85, "stretching_constant_eV_per_Å2": 6.4}, {"to": "3 O", "distance_Å": 1.97, "stretching_constant_eV_per_Å2": 1.4}], "principal_stiffnesses_against_moving_that_atom_alone_eV_per_Å2": {"Ta": [29.2, 33.8, 34.2], "Al in the pure crystal": [19.9, 22.7, 22.7]}}, "PBEsol": {"mean_conductivity_at_300_K_W_per_m_K": {"pure": 35.9, "1e17 per cm³": 35.9, "1e18 per cm³": 35.5, "1e19 per cm³": 32.7, "1e20 per cm³": 22.9, "1e21 per cm³": 9.95}, "defects_per_cm3_that_lower_it_by": {"a tenth": 1.2e+19, "half": 2.2e+20}, "with_1e20_defects_per_cm3": {"fall_at_300_K_percent": 36, "added_thermal_resistivity_at_300_K_m_K_per_kW": 16, "conductivity_at_300_K_with_part_of_the_scattering_W_per_m_K": {"the change of mass alone": 25.9, "the change of the bonds alone": 28.4}, "other_conductivities_W_per_m_K": {"across c, at 300 K": {"pure": 36.1, "with_defects": 23.4}, "along c, at 300 K": {"pure": 35.5, "with_defects": 21.9}, "at 200 K": {"pure": 69.5, "with_defects": 34.1}, "at 400 K": {"pure": 24.7, "with_defects": 17.7}, "at 600 K": {"pure": 15.6, "with_defects": 12.5}, "with boundaries that limit free paths to 20 nm, at 300 K": {"pure": 12.7, "with_defects": 10.0}, "with boundaries that limit free paths to 100 nm, at 300 K": {"pure": 21.2, "with_defects": 14.2}, "with boundaries that limit free paths to 1000 nm, at 300 K": {"pure": 29.9, "with_defects": 18.4}}, "below_which_half_of_the_heat_is_carried_by_relaxation_times_at_300_K": {"frequency_THz": {"pure": 5.0}, "free_path_nm": {"pure": 49}}, "mean_scattering_rates_of_phonons_at_300_K_per_ns": {"2 THz": {"by_the_defects": 6.8, "by_their_mass_alone": 4.7, "by_their_bonds_alone": 1.6, "in_the_pure_crystal": 36}, "3 THz": {"by_the_defects": 140, "by_their_mass_alone": 83, "by_their_bonds_alone": 9.9, "in_the_pure_crystal": 81}, "4 THz": {"by_the_defects": 460, "by_their_mass_alone": 510, "by_their_bonds_alone": 38, "in_the_pure_crystal": 140}, "6 THz": {"by_the_defects": 160, "by_their_mass_alone": 77, "by_their_bonds_alone": 130, "in_the_pure_crystal": 280}, "8 THz": {"by_the_defects": 140, "by_their_mass_alone": 67, "by_their_bonds_alone": 120, "in_the_pure_crystal": 360}, "12 THz": {"by_the_defects": 140, "by_their_mass_alone": 39, "by_their_bonds_alone": 130, "in_the_pure_crystal": 380}}}, "lowest_resonance": {"frequency_THz": 3.4}, "the_guest's_neighbours": [{"to": "2 O", "distance_Å": 2.01, "stretching_constant_eV_per_Å2": 14.2}, {"to": "1 O", "distance_Å": 2.08, "stretching_constant_eV_per_Å2": 12.5}, {"to": "1 O", "distance_Å": 2.09, "stretching_constant_eV_per_Å2": 8.6}, {"to": "1 O", "distance_Å": 2.12, "stretching_constant_eV_per_Å2": 7.4}, {"to": "1 O", "distance_Å": 2.14, "stretching_constant_eV_per_Å2": 10.0}], "Al's_neighbours_in_the_pure_crystal": [{"to": "3 O", "distance_Å": 1.86, "stretching_constant_eV_per_Å2": 6.4}, {"to": "3 O", "distance_Å": 1.97, "stretching_constant_eV_per_Å2": 1.6}], "principal_stiffnesses_against_moving_that_atom_alone_eV_per_Å2": {"Ta": [27.0, 31.9, 34.0], "Al in the pure crystal": [19.0, 21.7, 21.7]}}}, "agreement": "At 300 K, 1e20 of these defects per cm³ lower the mean conductivity by 38% in r²SCAN, 35% in HSE06 and 36% in PBEsol. So the methods agree closely on the added resistivity, whose largest value is 1.07 times the smallest. Beside that of the Al that it replaces, the guest's mean stiffness is 36% higher in r²SCAN, 49% higher in HSE06 and 49% higher in PBEsol. In r²SCAN and PBEsol the changes of mass and of the bonds scatter about equally; in HSE06 the change of mass alone scatters more than that of the bonds. The lowest resonance is at 3.6 THz in r²SCAN, 3.7 THz in HSE06 and 3.4 THz in PBEsol.", "structure": {"host": {"cell_in_Å": {"r²SCAN": {"a": 4.754, "c": 12.98}, "HSE06": {"a": 4.751, "c": 12.973}, "PBEsol": {"a": 4.773, "c": 13.008}}, "sites_in_r²SCAN": [["Al", "12c", 0.0, 0.0, 0.1482], ["O", "18e", 0.3063, 0.0, 0.25]], "starting_structure": "a measured one from the Crystallography Open Database"}, "the_guest's_place_in_r²SCAN_as_fractions_of_the_cell": [0.0, 0.0, 0.142], "nearby_atoms_in_r²SCAN_in_Å_from_the_guest_with_x_along_a_and_y_in_the_plane_of_a_and_b": [["Ta", 0.0, 0.0, 0.0], ["O", 1.04, 1.55, -0.82], ["O", -1.86, 0.12, -0.82], ["O", 0.83, -1.68, -0.82], ["O", 1.52, 0.03, 1.48], ["O", -0.79, 1.3, 1.48], ["O", -0.73, -1.34, 1.48], ["Al", 0.0, 0.0, 2.79], ["Al", -2.42, 1.39, 0.56], ["Al", 0.01, -2.79, 0.56], ["Al", 2.42, 1.4, 0.56]]}, "notes": {"on all the methods": ["These values are for this defect alone, spread at random, with no clusters or precipitates. The higher concentrations may be far more than the crystal can dissolve.", "Scattering by the defect's spin, or by its hopping between equivalent distortions, is left out.", "Spin–orbit coupling is left out.", "In r²SCAN, the added resistivity at 1e20 per cm³ changes by 0.29% without the finest mesh of wavevectors, by relaxation times, and by 4.9% if the second neighbours' own force constants come from the strain alone.", "One of the pure crystal's shear moduli can be found from its long waves in two ways, which elasticity requires to agree. As speeds of sound, they differ by 7% in r²SCAN, probably from errors in the supercell's most distant force constants. ", "The pure crystal's own force constants and scattering rates were calculated once beforehand, in 304 core-hours, which the runs below leave out."], "on PBEsol": ["Its highest filled level lies only 0.21 eV below the lowest empty one of that spin. The force constants are sensitive to that gap, and phonons may also scatter by exciting the electrons, which is left out."]}, "run_times": ["r²SCAN relaxation in VASP (80 atoms): 1,240 s on 16 vCPUs (AMD EPYC).", "r²SCAN force constants in VASP, 4 runs (80 atoms): 689 to 2,328 s each on 16 vCPUs (AMD EPYC).", "the change in the force constants, and the supercell's stability, 5 runs: 1 to 3 s each on 4 vCPUs (AMD EPYC, Intel Xeon).", "r²SCAN relaxation in VASP (160 atoms): 1,125 s on 32 vCPUs (Intel Xeon).", "r²SCAN force constants in VASP, 3 runs (160 atoms): 1,222 to 2,608 s each on 32 vCPUs (AMD EPYC).", "the T-matrix, and the Boltzmann equation in phono3py, 3 runs: 199 to 273 s each on 16 vCPUs (AMD EPYC, Intel Xeon).", "the scattering's phase shifts, for any resonances, 3 runs: 80 to 102 s each on 16 vCPUs (AMD EPYC).", "HSE06 relaxation in VASP, 4 runs (80 atoms): 618 to 6,434 s each on 16 vCPUs (AMD EPYC, Intel Xeon).", "HSE06 single point, with the orbitals' phases, in VASP (80 atoms): 605 s on 16 vCPUs (Intel Xeon).", "HSE06 force constants in VASP, 7 runs (80 atoms): 3,823 to 8,056 s each on 16 vCPUs (AMD EPYC).", "PBEsol relaxation in VASP (80 atoms): 653 s on 16 vCPUs (AMD EPYC).", "PBEsol force constants in VASP (80 atoms): 2,836 s on 16 vCPUs (AMD EPYC)."]}